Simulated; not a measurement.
{"formula": "CrMn2Ru3", "space_group": "C2/c", "property": "Mössbauer parameters", "of": {"nucleus": "99Ru"}, "method": {"name": "r²SCAN", "program": "dft", "known_error": "In our tests its isomer shifts missed 11 measured ones by 0.06 mm/s on average, of a range of 1.9."}, "notes": ["The parameters are for atoms at rest. Velocities are for the γ ray of 89.4 keV. The coupling is eQVzz, for the excited level's tabulated quadrupole moment Q of +231 mb (Stone, IAEA, INDC(NDS)-0833, 2021). A site's number counts its element's sites in the structure's order.", "The hyperfine field rests on the calculated magnetic order, leaves out its orbital and dipolar parts, which can be as large, and isn't given as a value. In our tests on two oxides, with parallel spins, it was 0.9 and 2.9 times the measured one.", "The isomer shift is against Ru metal, from the density at the nucleus by a straight line that is fitted to the measured shifts of 11 sites. Four of those are complex ions, which we calculated in salts of our own choice. We haven't compared this nucleus's calculated couplings with measured ones.", "The gradients are those of the magnetic state, whose order, uneven filling of the orbitals or slight distortion can give a site a gradient or an asymmetry that the structure's symmetry forbids.", "The remaining notes are on the crystal's structure and ground state.", "r²SCAN puts the magnetic metals Cr, Fe and Co too low in energy beside many of their compounds, so one that has been made can seem unstable, most of all where that element is among its competing phases.", "r²SCAN can give a metal moments that are too large, or that the real one lacks, and can choose the wrong order.", "r²SCAN's large moments on Mn made several metals' volumes over 5% too large in our tests."], "caution": "The crystal's structure or ground state is in some doubt; see the notes after the results.", "structure": {"cell": {"a": 13.351, "b": 5.34, "c": 4.658, "beta": 103.17}, "sites": [["Cr", "4e", 0, 0.1324, 0.25], ["Mn", "8f", 0.1674, 0.378, 0.534], ["Ru", "4e", 0, 0.631, 0.25], ["Ru", "8f", 0.1665, 0.1231, 0.022]], "relaxed_in": "r²SCAN", "starting_structure": "a calculated one from the Alexandria database"}, "values": {"sites": {"Ru1": {"isomer_shift_mm_per_s": 0.02, "quadrupole_coupling_mm_per_s": -0.24, "Vzz_1e21_V_per_m2": -3.09, "asymmetry": 0.73, "Vzz_axis": "along b (towards a neighbouring Cr)", "contact_hyperfine_field_T": null}, "Ru2": {"isomer_shift_mm_per_s": 0.01, "quadrupole_coupling_mm_per_s": 0.12, "Vzz_1e21_V_per_m2": 1.56, "asymmetry": 0.71, "Vzz_axis": "at 69° to its shortest bond (to Ru)", "contact_hyperfine_field_T": null}}, "mean_isomer_shift_mm_per_s": 0.01}, "ground_state": {"method": "r²SCAN", "program": "dft", "energy_above_hull_meV_per_atom": 126, "magnetic_order": "antiferromagnetic"}, "notes_on_the_results": {"notes": ["At Ru1 the calculation gives a contact hyperfine field of size 5.9 T.", "At Ru2 the calculation gives a contact hyperfine field of size 2.5 T.", "By Löwdin's projections, Ru1's d orbitals hold 7.39 electrons, and dxy + dx²−y² − (dxz + dyz)/2 − dz² is −0.08, with z along the axis of Vzz; Ru2's d orbitals hold 7.41 electrons, and dxy + dx²−y² − (dxz + dyz)/2 − dz² is +0.03, with z along the axis of Vzz. These counts move charge from anions to cations, so they compare only between sites with like neighbours, and to about 0.03 electron. A positive imbalance makes Vzz more positive, but uneven p orbitals, which aren't counted, often outweigh it.", "The remaining notes are on the crystal's structure and ground state.", "Against the structure on which the magnetic orders were first compared, the lowest one's relaxation strains the crystal by up to 1.9% and shifts atoms by up to 0.11 Å."]}, "run_times": {"this_property": ["r²SCAN single point with electric field gradients, 2 runs (12 atoms, spin-polarised): 3.2 min (540 k-points) and 5.8 min (1,152 k-points) on 16 vCPUs (Intel Xeon).", "r²SCAN single point (12 atoms, 576 k-points, spin-polarised): 3.9 min on 16 vCPUs (Intel Xeon).", "Together these used 3.4 vCPU-hours."]}}